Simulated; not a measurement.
{"formula": "Sr3Rh2", "space_group": "Cmmm", "property": "optical response and colour of a metal", "method": {"name": "r²SCAN", "program": "dft", "known_error": "In our tests on 21 metals, its reflectance near 633 nm missed the measured one by 4 percentage points in the median, but by 19 to 28 in copper, TiN and AuAl₂, and in an earlier test by 38 in VN."}, "notes": ["The spectrum is that of independent particles, without local fields or spin–orbit coupling. The free electrons' damping isn't calculated, but taken as 0.1 eV. The transitions between bands are smeared by 0.1 eV, and their lifetimes, which would smooth peaks and dips, are left out.", "A reflectance is a flat surface's at normal incidence, and the colour is that of its mirror reflection in daylight. They and ε are means over polarisations. The film is free-standing and has that mean ε, and the sunlight is AM1.5G. The sphere is far smaller than the wavelength, and a value for a range is a mean over photon energy.", "These are the figures of the magnetic order that is given, and can change much with that order. The plasma energy and colour can be far off if the moments are false.", "The lowest plasmon is taken as the first energy at which ε₁ rises through zero with an ε₂ under 2, or under 5 if that zero is sharp. The strongest peak of energy loss can lie far higher."], "caution": "The crystal's structure or ground state is in some doubt; see the notes after the results.", "values": {"unscreened_plasma_energy_of_free_electrons_eV": 2.63, "least_unscreened_plasma_energy_over_polarisations_eV": 2.37, "polarisation_of_plasmon_and_onset": "along a", "lowest_plasmon_eV": 6.5, "interband_onset_eV": null, "reflectance_percent": {"450 nm": 46, "550 nm": 47, "633 nm": 47, "650 nm": 47}, "permittivity_at_633_nm": {"ε1": 1.0, "ε2": 16}, "interband_ε2": {"0.5 eV": 22, "0.75 eV": 20, "1 eV": 19, "1.25 eV": 19, "1.5 eV": 17, "2 eV": 16, "3 eV": 7.3, "5 eV": 3.0}, "colour_CIELAB": {"L*": 74, "a*": 1, "b*": 1, "C*": 1}, "sunlight_absorbed_by_an_opaque_piece_percent": 51, "daylight_through_a_10_nm_film_percent": 33, "width_of_hyperbolic_range_eV": 0.0, "absorption_of_a_small_sphere_in_water_um2_per_um3": {"400 to 700 nm": 21, "700 to 1350 nm": 7.4}, "mean_interband_ε2_from_800_to_2500_nm": 19}, "structure": {"cell": {"a": 4.528, "b": 15.235, "c": 4.704}, "sites": [["Sr", "2a", 0, 0, 0], ["Sr", "4j", 0, 0.3442, 0.5], ["Rh", "4i", 0, 0.2191, 0]], "relaxed_in": "r²SCAN", "starting_structure": "a calculated one from the Alexandria database"}, "ground_state": {"method": "r²SCAN", "program": "dft", "energy_above_hull_meV_per_atom": 32, "magnetic_order": "ferromagnetic"}, "notes_on_the_results": {"notes": ["The free electrons' plasma energy is 2.63 eV (3.0 along a, 2.4 along b and 2.4 along c). The plasmon is given for light polarised along a, where the crystal conducts best. That polarisation's ε₁ first rises through zero at 0.65 eV, but with an ε₂ of 23 that is too damped to count as a plasmon. The lowest zero that is sharp, or has little loss, is the plasmon at 6.50 eV. By axis, the lowest plasmons are: 6.50 eV (a zero at 0.65 eV is too damped) along a, 7.43 eV (a zero at 0.55 eV is too damped) along b and 7.12 eV (a zero at 0.64 eV is too damped) along c.", "For light polarised along a, the ε₂ of the transitions between bands is already over 1 at 0.3 eV, the lowest energy that is looked at, so no onset is given. A clear window, in which it stays under 1 just above the plasmon, is looked for only where the plasmon lies under 5 eV.", "At 633 nm, by axis, ε is −0.41 + 25i along a, −0.67 + 8.7i along b and 4.1 + 14i along c. Depending on the polarisation, it reflects 58% along a, 42% along b and 43% along c, a contrast of 16 points.", "The absorption of a small sphere of it in water has no strong, clear peak between 0.5 and 5 eV, but rises to 109 μm² per μm³ by 5 eV. The sphere's plasmon needs ε₁ near −3.5 and a small ε₂.", "From 1.24 eV to 3.96 eV, ε₁ is negative for one polarisation and positive for another, and that is the widest of several such stretches. But to count as hyperbolic it has to be larger in size than ε₂ in both, and no such range is 0.05 eV wide. Within that stretch it comes nearest at 3.20 eV, where ε is −6.9 + 5.6i along a, 2.4 + 7.2i along b and 0.23 + 7.2i along c.", "The remaining notes are on the crystal's structure and ground state.", "DFT often gives a metal weak moments that the real one lacks, so this one's may not be real."]}, "run_times": {"this_property": ["r²SCAN single point with independent-particle optics (5 atoms, 576 k-points, 103 bands, k·p interpolation between the k-points, spin-polarised): 3.1 min on 4 vCPUs (AMD EPYC)."]}}